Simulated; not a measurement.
{"formula": "Y7PdSe5", "space_group": "Cmcm", "property": "Bader charges", "method": {"name": "r²SCAN+rVV10, with Bader's analysis of the density", "program": "our DFT code", "known_error": "In our tests on over 100 crystals, our DFT code's and VASP's mean charges of an element differed by 0.01 e in the median, and by about 0.3 e at most, in perchlorates, where our DFT code's match a calculation with all the electrons."}, "notes": ["Sites are numbered by element in the order of the structure's list, and are given only where an element's atoms differ by 0.05 e or more.", "A Bader charge is not an oxidation state: in a salt it's usually smaller, and in an alloy it also counts how the atoms share the space.", "Our own script averages the atoms' charges, and gives any maximum of the density on a bond between two like atoms of a non-metal or metalloid to those atoms.", "Electrons between the atoms, as in an electride, count as an atom's unless the density has a maximum there."], "values": {"mean_charges_e": {"Y": 1.57, "Pd": -2.74, "Se": -1.65}, "charges_of_unlike_sites_e": {"Y1": 1.49, "Y2": 1.63, "Y3": 1.41, "Y4": 1.71, "Se1": -1.57, "Se2": -1.66, "Se3": -1.69}, "mean_basin_volumes_Å3": {"Y": 17.8, "Pd": 40.4, "Se": 31.0}}, "structure": {"cell": {"a": 3.96, "b": 13.285, "c": 24.321}, "sites": [["Y", "4c", 0, 0.4627, 0.25], ["Y", "8f", 0, 0.0896, 0.6154], ["Y", "8f", 0, 0.1984, 0.1806], ["Y", "8f", 0, 0.3611, 0.5377], ["Pd", "4c", 0, 0.8046, 0.25], ["Se", "4a", 0, 0, 0], ["Se", "8f", 0, 0.2782, 0.0712], ["Se", "8f", 0, 0.4453, 0.6429]], "relaxed_in": "r²SCAN+rVV10", "starting_structure": "a calculated one from the Alexandria database"}, "ground_state": {"method": "r²SCAN+rVV10", "program": "our DFT code", "energy_above_hull_meV_per_atom": 13, "magnetic_order": "none"}, "run_times": {"this_property": ["Our DFT code, r²SCAN+rVV10 single point with Bader charges (26 atoms, 150 k-points): 71 s on 16 vCPUs (Intel Xeon)."]}}